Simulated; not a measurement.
{"step": "Al(C2H5)Cl2* → AlCl2* + C2H5*", "face": "NiAl(100)", "about": "Part of a network of reactions for the thermal atomic layer deposition of NiAl on itself. The slab was cut from the crystal at rev-vdW-DF2's lattice (a = 2.881 Å), and is 8.6 Å thick, with its lowest 57% of atoms held and Al outermost. In rev-vdW-DF2 its surface energy is 26% above that of the lowest face that was tried, (110), at chemical potentials midway between those of the film's equilibria with its two neighbouring solids. In rev-vdW-DF2's tests of this slab with Cl, CO and an adatom, a finer k-mesh than the energies' moved an energy of adsorption by up to 0.02 eV (1.4%), a wider cell (where the site was the same) by 0.007 eV (0.4%), and more held layers by 0.03 eV (1.9%), where the percentages are of those energies' mean size.", "method": "Plane-wave PAW DFT in our DFT code. rev-vdW-DF2 made the structures and vibrations, from starts that learned potentials proposed, and r²SCAN+rVV10, optB88-vdW and RPBE are single points on those structures. optB88-vdW is close kin to rev-vdW-DF2, so their agreement shows little, and RPBE has no dispersion, so it binds large fragments too weakly. A star marks what is adsorbed. Each fragment is alone in its cell on a clean face, where a film that grows is crowded and rough. Energies are electronic, with no zero-point energy unless they say so. The slab is Al48Ni36, with its lowest 48 atoms held, in a cell of 1.00 nm² by 25 Å, with a dipole correction. Its k-mesh is 2×2 shifted for structures and 3×3 shifted for energies, which are extrapolated from a Gaussian smearing of 0.2 eV. Each energy had a search for lower electronic states. rev-vdW-DF2's also tested for a magnet, and the other methods have spin only where it found one. Wavenumbers are with the slab held still, so by the reduced mass the stretch of a bond to one of its atoms is too low, by up to about half where that atom is much the lighter. Reactants and products are each at their lowest found, and apart, from runs that aren't among those timed here. Free molecules and solids were relaxed in rev-vdW-DF2 too, in cells and meshes of their own, and each method has one cutoff for them and the slab. Atoms count as bonded within 1.22 times the sum of their covalent radii plus 0.1 Å, and hollows of different stacking aren't told apart.", "search": "The learned potential PET-MAD began 18 scans and 40 guesses with the bonds half made, and refined the lowest, which it also tried at 24 other places. Another learned potential climbed from 32 copies of the lowest tops. DFT tried 3 of the lowest paths, and a lower one may exist. Moves between sites and conformers are taken to be faster than the step. One calculator jumped between all these structures, which is the likely cause of any warning on its trajectory's energy.", "known_errors": ["Against 15 barriers of small molecules on Ru, Rh, Ir and NiAl, derived from measurements (three are those of functionals that match molecular beams, one of them RPBE), the mean absolute error was 0.41 eV (46% of the mean size) in rev-vdW-DF2, 0.50 (55%) in r²SCAN+rVV10, 0.35 (39%) in optB88-vdW and 0.16 (18%) in RPBE. On average rev-vdW-DF2 put the 7 from the gas 0.56 eV (77%) too low, the 5 splittings on the surface 0.29 eV (31%) too low and the 3 recombinations 0.28 eV (22%) too high. In rev-vdW-DF2, 29 differences between them of over 0.2 eV (0.87 on average) were 58% off, and 86% had the right sign. So rev-vdW-DF2 missed our pass mark (0.2 eV and 25%, with differences under 50% off and 85% right in sign). RPBE met it. Trends between faces are barely tested. No measured case had a halogen, a precursor or a large ligand, or was on Mo or a silicide.", "In all 26 whole reactions that were checked against tabulated enthalpies (of metal halides, carbonyls and RuO₄), all four methods put the way from the gaseous precursor to the film too far uphill, by a mean 1.6 to 1.9 eV a molecule (47% to 57% of the mean size). Their spread doesn't show this error, and how it's shared among the steps is unknown.", "A random 162 steps were searched again on PET-MAD alone, about three times as hard and from another seed. In rev-vdW-DF2 its top was over 0.1 eV lower (about 14% of a typical barrier) in 24, and that much higher in 11. Only 10 of the lower ones were converged saddles that lead to the products, and those were at most 0.5 eV lower.", "As a test of the program alone, VASP made r²SCAN+rVV10 single points on the same structures for 1099 steps of smaller fragments without spin. Its barriers differed from our DFT code's by a mean 0.004 eV (0.6% of their mean size), and by at most 0.03."], "outcome": "The top is a saddle that was converged on DFT's forces, with a negative curvature along its mode. DFT relaxations from its two sides gave the structures before and after it. Those could stop at 0.05 eV/Å, so either may be a shelf and no true minimum.", "top_above_the_reactants_eV": {"rev-vdW-DF2": 0.59, "r²SCAN+rVV10": 0.59, "optB88-vdW": 0.62, "RPBE": 0.72, "range": "0.13 eV, 21% of their mean size (0.03 eV without RPBE)"}, "top_above_the_free_molecule_eV": {"rev-vdW-DF2": -2.03, "r²SCAN+rVV10": -2.2, "optB88-vdW": -2.08, "RPBE": -0.98, "range": "1.22 eV, 67% of their mean size (0.17 eV without RPBE)", "signs": "agree"}, "reaction_energy_eV": {"rev-vdW-DF2": 0.08, "r²SCAN+rVV10": 0.11, "optB88-vdW": 0.09, "RPBE": 0.03, "range": "0.08 eV, of values near zero (0.03 eV without RPBE)", "signs": "too near zero to tell"}, "rates": {"about": "By transition-state theory, at kT/h over the highest in free energy of the top and the two sides, with no tunnelling, diffusion or count of equivalent paths. Where two fragments meet, a constant is per site, and is to be multiplied by both coverages. The adsorbate's atoms vibrate harmonically on a rigid slab, with imaginary modes and those under 50 cm⁻¹ raised to that, which understates the entropy of what is loosely bound.", "°C": [200, 300, 400], "forward": {"rev-vdW-DF2_zero_point_change_to_the_top_eV": -0.03, "rev-vdW-DF2_prefactor_over_the_top_at_300_°C_per_s": "9.7e+11", "log10_rate_constant_per_s": {"rev-vdW-DF2": [6.0, 7.1, 7.8], "r²SCAN+rVV10": [6.1, 7.1, 7.8], "optB88-vdW": [5.8, 6.8, 7.6], "RPBE": [4.7, 6.0, 6.9], "range": [1.4, 1.1, 0.9], "range_without_RPBE": [0.3, 0.3, 0.2]}}, "backward": {"rev-vdW-DF2_zero_point_change_to_the_top_eV": -0.01, "rev-vdW-DF2_prefactor_over_the_top_at_300_°C_per_s": "4.9e+11", "log10_rate_constant_per_s": {"rev-vdW-DF2": [6.3, 7.2, 7.9], "r²SCAN+rVV10": [6.7, 7.6, 8.2], "optB88-vdW": [6.1, 7.1, 7.8], "RPBE": [4.5, 5.7, 6.6], "range": [2.2, 1.9, 1.6], "range_without_RPBE": [0.6, 0.5, 0.4]}}, "from_the_gas": {"about": "Of an ideal gas that is trapped at every collision, and then either leaves or takes this step, on 15 sites a nm².", "collisions_per_site_and_s_at_10_Pa": [7200.0, 6500.0, 6000.0], "log10_chance_per_collision": {"rev-vdW-DF2": [0.0, 0.0, 0.0], "r²SCAN+rVV10": [0.0, 0.0, 0.0], "optB88-vdW": [0.0, 0.0, 0.0], "RPBE": [0.0, 0.0, 0.0], "range": [0.0, 0.0, 0.0], "range_without_RPBE": [0.0, 0.0, 0.0]}}}, "in_rev-vdW-DF2": {"apart": {"Al(C2H5)Cl2*": "Al to 1 Al; Cl to 1 Al (×2)", "AlCl2*": "Al to 2 Al; Cl to 1 Al", "C2H5*": "C to 1 Al"}, "along_the_path": {"before": {"eV_against_the_top_on_the_structures_mesh": 0.0, "parting_Al1–C2_Å": 2.3, "bonded": "Al to 2 Al; C to 1 Al; Cl to 1 Al"}, "top": {"eV_against_the_top_on_the_structures_mesh": 0.0, "parting_Al1–C2_Å": 2.43, "bonded": "Al to 2 Al; C to 1 Al; Cl to 1 Al"}, "after": {"eV_against_the_top_on_the_structures_mesh": -0.45, "parting_Al1–C2_Å": 4.37, "bonded": "Al to 2 Al; C to 1 Al; Cl to 1 Al"}}, "at_the_top": {"bonds_to_the_slab_Å": {"Al1–Al(s)": [2.5, 3.12], "C2–Al(s)": [2.1], "Cl9–Al(s)": [2.37]}, "own_bonds_Å": {"Al1–C2": 2.43, "C2–C5": 1.54, "Al1–Cl9": 2.36, "Al1–Cl10": 2.13}, "bader_charge_e": -1.44, "bader_charges_e": {"Al1": 1.08, "C2": -0.77, "C5": 0.01, "Cl9": -0.89, "Cl10": -0.8}, "work_function_eV": {"clean": 4.22, "with_it": 4.55}, "largest_move_of_a_slab_atom_Å": 0.22, "wavenumbers_cm-1": "40i 51 60 75 90 113 141 187 194 206 221 246 299 387 511 522 847 937 971 1153 1159 1362 1411 1431 1437 2746 2848 2916 2970 2992", "structure_Å": "Al1 0.00 0.00 2.36; C2 1.61 1.82 2.29; H3 1.73 2.93 2.22; H4 0.72 1.84 2.97; C5 2.82 1.23 3.03; H6 3.75 1.59 2.57; H7 2.84 0.13 2.99; H8 2.83 1.52 4.09; Cl9 -2.11 1.06 2.38; Cl10 0.23 -0.60 4.40; Al(s) 1.57 1.62 0.20; Al(s) 0.07 -0.83 0.01; Al(s) -2.32 0.89 0.03"}}, "notes": ["No barrier was sought between the gas and its adsorbed state."], "run_times": ["a search for a fragment's poses with the learned potential PET-MAD (94 atoms): 771 s on 16 vCPUs (Intel Xeon).", "a search for a step's saddles with the learned potential PET-MAD (94 atoms): 1,278 s on 16 vCPUs (Intel Xeon).", "rev-vdW-DF2 search for a saddle and its ends in our DFT code, with the learned potential PET-MAD choosing the steps (94 atoms): 1,051 s on 16 vCPUs (AMD EPYC).", "rev-vdW-DF2 relaxation of a slab in our DFT code (84 atoms): 53 s on 16 vCPUs (Intel Xeon).", "rev-vdW-DF2 single point on a slab in our DFT code, with a search for lower electronic states, 3 runs (84 to 94 atoms): 25 to 516 s each on 16 vCPUs (AMD EPYC, Intel Xeon).", "r²SCAN+rVV10 single point on a slab in our DFT code, with a search for lower electronic states, 2 runs (84 to 94 atoms): 214 to 246 s each on 16 vCPUs (AMD EPYC, Intel Xeon).", "optB88-vdW single point on a slab in our DFT code, with a search for lower electronic states, 2 runs (84 to 94 atoms): 37 to 160 s each on 16 vCPUs (AMD EPYC, Intel Xeon).", "RPBE single point on a slab in our DFT code, with a search for lower electronic states, 2 runs (84 to 94 atoms): 49 to 58 s each on 16 vCPUs (Intel Xeon).", "searches for saddles and their ends with a learned potential, and not DFT (94 atoms): 24 s on one shared H100.", "rev-vdW-DF2 force constants of an adsorbate by finite differences in our DFT code, 2 runs (94 atoms): 782 to 1,290 s each on 16 vCPUs (Intel Xeon)."]}